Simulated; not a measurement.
{"formula": "Na2SnF6", "space_group": "P4_2/mnm", "property": "lattice thermal conductivity", "of": {"temperature_K": 600}, "method": {"name": "the phonons' Boltzmann equation with three-phonon, four-phonon and isotope scattering, and wave-like tunnelling between branches, on forces from r²SCAN", "program": "The DFT code, phono3py 4.13 and FourPhonon 1.3, with our own scripts for the force constants", "known_error": "In our tests near 300 K, some in PBEsol, crystals that were too anharmonic for this method or had imaginary modes came out at 0.3 to 4 times the measured value."}, "notes": ["The crystal is taken as perfectly ordered, and any mixing of its elements on one kind of site, as in a solid solution, would usually lower the conductivity, and greatly if their masses differ widely.", "An element's sites are numbered in the order in which the structure lists them.", "Wavevectors q are in the reciprocal axes of the conventional cell.", "The values leave out spin–orbit coupling.", "The remaining notes are on the crystal's structure and ground state.", "The gap of a halide in r²SCAN is typically 25 to 35% too narrow, by our tests."], "caution": "Some of these results are doubtful; see the notes after them.", "values": {"conductivity_W_per_m_K": null}, "structure": {"cell": {"a": 5.043, "c": 10.069}, "sites": [["Na", "4e", 0, 0, 0.3363], ["Sn", "2a", 0, 0, 0], ["F", "4f", 0.2772, 0.2772, 0], ["F", "8j", 0.3135, 0.3135, 0.3549]], "relaxed_in": "r²SCAN", "starting_structure": "a calculated one from the Materials Project"}, "ground_state": {"method": "r²SCAN", "program": "dft", "energy_above_hull_meV_per_atom": 0, "magnetic_order": "none"}, "notes_on_the_results": {"notes": ["The conductivity isn't settled, since at 600 K the calculated widths of its phonons are on average 14.9% of their frequencies, and we trust this perturbation theory only up to 8%. Without four-phonon scattering, whose calculated rates are unsure once they are so high, the mean width would be 7.8%. The fitted force constants give no imaginary phonon.", "The solution itself came to 1.20 W/(m K), as a mean over directions. That and the figures below may be far off, and count as no values. In our tests, crystals that were too anharmonic mostly came out at 0.4 to 0.9 times their measured conductivities, but CuI at 4 times. The force constants were fitted to the forces in 66 randomly displaced supercells, with Born charges found by perturbation theory with r²SCAN.", "By direction, the solution came to 1.25 W/(m K) in the plane of a and b, and 1.11 along c.", "The heat capacity is 2.79 MJ/(m³ K). In displacements as large as classical thermal motion's, the cubic forces are 30% of the harmonic ones. The strongest bonds set that figure, which says little of a loosely held atom. Over all the modes, most of which carry little heat, the phonons' widths are on average 14.9% of their frequencies, and would be 7.8% without four-phonon scattering. Four-phonon collisions make 32% of the scattering of those that carry the heat.", "Half of the heat is carried by phonons below 42 cm⁻¹, and nine tenths below 201, in a spectrum that reaches 604 and whose widest gap runs from 346 to 468. Half is carried by free paths of over 6.0 nm, in modes that hold 1.0% of the heat capacity. Half is carried by phonons that are faster than 2.0 km/s, and half by those that live longer than 2.7 ps. These medians follow whichever modes still carry the heat, so more scattering can raise them.", "By frequency, in steps of 50 cm⁻¹ from zero, the shares of the heat are 60, 23, 3, 3, 5 and 2%, with 3% above 300. By branch, counted from the lowest at each wavevector, the first 6 carry 36, 25, 7, 5, 2 and 2%, and the other 48 together 24%.", "These are the 8 modes with the largest shares of the heat on this mesh of 405 wavevectors, each with its number of equivalent wavevectors, its frequency, speed and lifetime, and their joint share: branch 1 at q = (1/9, 0, 0), ×4, 15 cm⁻¹, 2.0 km/s, 24 ps, 4.3%; branch 1 at q = (1/9, 0, 1/5), ×8, 23 cm⁻¹, 2.2 km/s, 9.0 ps, 3.3%; branch 1 at q = (2/9, 1/9, 1/5), ×16, 33 cm⁻¹, 2.3 km/s, 4.8 ps, 2.8%; branch 2 at q = (1/9, 1/9, 1/5), ×8, 32 cm⁻¹, 2.7 km/s, 5.4 ps, 2.7%; branch 2 at q = (1/9, 0, 1/5), ×8, 28 cm⁻¹, 2.9 km/s, 4.3 ps, 2.7%; branch 1 at q = (1/9, 1/9, 1/5), ×8, 20 cm⁻¹, 1.8 km/s, 13 ps, 2.6%; branch 2 at q = (2/9, 1/9, 0), ×8, 33 cm⁻¹, 3.5 km/s, 3.7 ps, 2.6%; branch 2 at q = (1/9, 0, 0), ×4, 25 cm⁻¹, 3.2 km/s, 4.6 ps, 2.1%. The modes nearest Γ also stand for the longer waves that the mesh misses, so their shares, and those of the lowest frequencies, depend on the mesh. The four-phonon rates are sampled at random, so the lifetime and share of a mode that is scattered mostly that way can be far off.", "It would be 38% higher without four-phonon scattering, the same with one isotope of each element, and 1% lower by relaxation times, which treat every collision as resisting the flow. Tunnelling between modes gives 44% of it, or 0.52 W/(m K), which is left out of the shares of the heat above. Our own correction for the longest sound waves, which phono3py's mesh samples poorly, gives 7% of the conductivity. In grains of 100 nm, whose walls scatter every phonon, it is 1.13 W/(m K), or 94% as much. That includes 0.52 W/(m K) of tunnelling, which was calculated again with the walls' scattering added to the modes' widths. Of the heat in those grains, tunnelling aside, half is carried below 45 cm⁻¹ and nine tenths below 207, and the lowest three branches carry 65%. With tunnelling, the conductivity within such a grain is 1.18 W/(m K) along a, 1.18 along b and 1.03 along c. Tunnelling isn't calculated again for the mean values without four-phonon scattering and with one isotope of each element, but is held at 0.52 W/(m K).", "By the fitted force constants, the lowest optical mode at Γ is 31 cm⁻¹, moving the atoms mostly perpendicular to c, with 100% of its kinetic energy on F (56% on F2 and 44% on F1); and the lowest mode of the waves that double the cell, at Z, is 31 cm⁻¹, moving the atoms mostly perpendicular to c, with 43% of its kinetic energy on Sn, 42% on F (28% on F2 and 13% on F1) and 15% on Na. Under 40 cm⁻¹ the fit can be off by tens of cm⁻¹, and can hide a weak instability. A mode can be low because its atoms are heavy, so these shares needn't show which atom is held most loosely.", "At 600 K its phonons are strongly damped. Heat then also shifts their frequencies, which is left out, and can change the value by a third or more.", "A separate calculation of its harmonic spectrum, by frozen waves, found no imaginary mode at its own wavevectors."]}, "run_times": {"this_property": ["Drawing of randomly displaced supercells: 2 s on 4 vCPUs (AMD EPYC).", "r²SCAN single point, 66 runs: from 7 s (54 atoms, 2×2×2 k-mesh) to 21 s (90 atoms, 2×2×2 k-mesh) on 16 vCPUs (AMD EPYC), summing to 15 min.", "r²SCAN single point, 4 runs: from 24 s (54 atoms, 6 k-points) to 28 s (90 atoms, 2 k-points) on 4 vCPUs (AMD EPYC), summing to 1.7 min.", "r²SCAN DFPT permittivity and Born charges with their ground state (18 atoms, 75 k-points, further k-points of its own for the field's response): 10 s on 16 vCPUs (AMD EPYC).", "phono3py and FourPhonon, phonon Boltzmann transport with three-phonon scattering and randomly sampled four-phonon processes, after a fit of force constants to given forces (18 atoms, 405 three-phonon q-points): 3.2 min on 16 vCPUs (Intel Xeon).", "Together these used 4.9 vCPU-hours."]}}